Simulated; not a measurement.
{"title": "First ligand exchange, on α-cristobalite SiO₂(101) with 4.9 single silanols per nm²: VOCl₃ binds at O–H and loses Cl as HCl", "sort": "first ligand exchange", "process": "Steps of this sort occur in a precursor's half-cycle of atomic layer deposition. These molecules and this surface are one of many combinations that were calculated for comparison, and need not be a working process.", "equation": "O–H* + VOCl₃ → O–VOCl₂* + HCl", "notation": "A star marks what is bound to the surface.", "surface": "α-cristobalite SiO₂(101) with 4.9 single silanols per nm²", "molecules": ["VOCl₃, trichlorooxovanadium", "HCl, hydrogen chloride"], "series": [{"series": "on several surfaces: VOCl₃ binds at X–H and loses Cl as HCl", "what_changes": "the surface", "here": "α-cristobalite SiO₂(101) with 4.9 single silanols per nm²"}, {"series": "on α-cristobalite SiO₂(101) with 4.9 single silanols per nm²: MOCl₃ binds at O–H and loses Cl as HCl", "what_changes": "the central atom M", "here": "V"}, {"series": "on α-cristobalite SiO₂(101) with 4.9 single silanols per nm²: VOL₃ binds at O–H and loses L as HL", "what_changes": "the ligand L", "here": "Cl"}, {"series": "on α-cristobalite SiO₂(101) with 4.9 single silanols per nm²: a precursor of V binds at O–H and loses Cl as HCl", "what_changes": "the rest of the precursor", "here": "VOCl₃"}], "method": {"slab": "The slab was cut from the bulk crystal, with two sheets of tetrahedra. Its lowest layers are held at the bulk's places, and their cut bonds are capped with H. Its top was annealed with the learned potential PET-MAD-S 1.6, and r²SCAN+rVV10 then chose among several forms. The cell has r²SCAN+rVV10's own lattice constants. For this record DFT relaxed all but the 40 held atoms of the slab's 112 (Si₃₂H₁₆O₆₄), in a periodic cell of 12.86 by 12.86 Å at 99° (1.63 nm²) that is 25 Å high.", "dft": "Plane-wave PAW DFT in our DFT code, with a cutoff of 540 eV (around which the plane waves fade out), the Γ point alone, Gaussian smearing of 0.01 eV and a dipole correction. Each gas is one molecule in a box, at the same cutoff. Structures were converged on r²SCAN+rVV10's own forces, to 0.03 eV/Å unless a doubt says otherwise, by our optimiser, in which a learned potential only chooses the next point. Each energy is then a single point with a search for lower electronic states, magnetic ones included. The values in HSE06-D3(BJ), rev-vdW-DF2, RPBE and ωB97M-V are such single points on r²SCAN+rVV10's structures, and not those methods' own minima or saddles. RPBE has no dispersion term, so can put a state that dispersion binds, as it does a large adsorbed molecule, far too high.", "search": "Paths were searched with the potential PET-MAD (PET-MAD-S 1.6, learned from r²SCAN without spin), with D3(BJ) added. From 16 choices of reacting atoms it relaxed 215 poses with the bonds half made, tried to climb from 32 of them to saddles, and drove the bonds from 20 other starts, and found 51 paths, repeats included. The choices were of these sorts: at an OH bonded to one Si, with that group's own hydrogen; at an OH bonded to one Si, with the proton of a neighbour, an OH bonded to one Si; at an OH bonded to one Si, with that group's own hydrogen, from a start that also touches an OH bonded to one Si. A second learned potential made 166 further searches for saddles and relaxed 200 poses of the adsorbed gas. The path that is given began as the second potential's proposal. 10 of the lowest paths were then tried in DFT. The record gives one that runs downhill from the gas if there is one, and otherwise the lowest, preferring those without side reactions. Each saddle has a negative curvature in DFT, and was followed down on both sides. A lower path, or another reaction altogether, may exist. Any barrier between the gas and the path's start wasn't searched for in DFT.", "clusters": "A value “on a cluster” is the slab's in ωB97M-V, plus the named method's less ωB97M-V's on H8Cl3O3Si2V, which is cut from each structure around the reacting atoms, with H on its 6 cut bonds. A gas is its own cluster. Those runs are our DFT code's, all-electron and scalar-relativistic, with the functionals in x2c-TZVPPall with added diffuse functions, and with no counterpoise correction. CCSD(T) is on restricted Hartree–Fock orbitals, with a frozen core and frozen natural orbitals, in x2c-TZVPPall, and MP2 adds the step to x2c-QZVPPall with diffuse functions, without extrapolating. Whatever the cluster leaves out, such as most of a molecule's binding by dispersion, stays the hybrid's. As a test of the cut, the change from r²SCAN+rVV10 to ωB97M-V in the barrier differs by 0.02 eV between cluster and slab, or 4% of that value.", "zero_point_terms": "They are harmonic, from the vibrations of 11 atoms at and around the reacting bonds, with all the others held. Each is for r²SCAN+rVV10's own states, and needn't suit a method whose value is between others.", "warnings": "The optimiser's points go through the program's interface for dynamics, which can warn of a trajectory's energy whenever the search jumps to an unrelated structure. A real change of electronic state at a given structure shows against its single point, and is then listed as a doubt."}, "known_errors": ["This sort of step missed our check against measurements. Against 4 measured apparent activation energies, of silanes with silica's OH and of water with Al–CH₃, with zero-point terms added, r²SCAN+rVV10 was off by 0.27 eV on average (31% of their mean size), and too low in 2. On the same structures the error was 0.26 eV (30%) in HSE06-D3(BJ), 0.28 eV (33%) in rev-vdW-DF2, 0.48 eV (56%) in RPBE. Of 5 differences over 0.3 eV between those cases, r²SCAN+rVV10 had the right sign in 3, and was off by 0.45 eV (55%) on average. One reference was measured in supercritical CO₂, and one is our slope through two measured rates. No barrier of a metal precursor, or on a nitride, was checked. As a rough test of energies, one molecule's ligand exchanges in r²SCAN+rVV10 released this share of a whole cycle's measured heat, which includes the film's condensation: 72% for Al₂O₃.", "In 97 random steps of this kind, searched with one potential, a second search with twice the tries found a path more than 0.1 eV lower, or one with no barrier, in 16, where barriers averaged 0.9 eV. Three slower ones hadn't ended, and neither search can find a mechanism that wasn't among its routes.", "On our structures, mostly of non-metals, VASP's single points repeated 133 of r²SCAN+rVV10's barriers to 0.008 eV on average (1% of their mean size), and 159 reaction energies to 0.012 eV (1%). A finer k-mesh moved such values by under 0.01 eV on average (under 1%), and by 0.17 eV at most.", "Energies are electronic ones, extrapolated to no smearing, with no zero-point, thermal or entropy terms and no spin–orbit coupling. They hold for this slab and coverage, and the slab's size wasn't varied for this case."], "reacting_bonds": {"site_and_mechanism": "at an OH bonded to one Si, with that group's own hydrogen, from a start that also touches an OH bonded to one Si (as the search began, since a pair that it drew together doesn't meet on the path)", "bonds_to_form": ["H102–Cl116", "V113–O98"], "bonds_to_break": ["O98–H102"], "pairs_that_the_search_drew_together": ["V113–O106"], "bonds_free_to_break_or_stay": ["V113–Cl116"]}, "outcome": "One saddle was found on the path.", "values": [{"quantity": "barrier", "definition": "The energy of the saddle less that of the adsorbed complex. The path itself starts 0.09 eV above the latter, and no barrier between those two was calculated.", "eV": {"r²SCAN+rVV10": 0.58, "CCSD(T) on a cluster": null, "HSE06-D3(BJ)": 0.53, "rev-vdW-DF2": 0.52, "RPBE": 0.46, "ωB97M-V": 0.62}, "agreement": "The slab's 4 methods with dispersion span 0.10 eV, or 17% of r²SCAN+rVV10's value.", "zero_point_term_to_add_eV": {"r²SCAN+rVV10": -0.05}}, {"quantity": "saddle's energy from the gas", "definition": "The energy of the saddle less that of the reactants apart. It's negative where the saddle lies below the gas's level.", "eV": {"r²SCAN+rVV10": 0.05, "CCSD(T) on a cluster": null, "HSE06-D3(BJ)": -0.03, "rev-vdW-DF2": 0.15, "RPBE": 0.89, "ωB97M-V": 0.13}, "agreement": "The slab's 4 methods with dispersion lie on both sides of zero, and span 0.18 eV. RPBE, without dispersion, has the same sign as r²SCAN+rVV10.", "zero_point_term_to_add_eV": {"r²SCAN+rVV10": -0.03}}, {"quantity": "reverse barrier", "definition": "The energy of the saddle less that of the path's end.", "eV": {"r²SCAN+rVV10": 0.57, "CCSD(T) on a cluster": null, "HSE06-D3(BJ)": 0.63, "rev-vdW-DF2": 0.57, "RPBE": 0.75, "ωB97M-V": 0.65}, "agreement": "The slab's 4 methods with dispersion span 0.08 eV, or 14% of r²SCAN+rVV10's value.", "zero_point_term_to_add_eV": {"r²SCAN+rVV10": 0.03}}, {"quantity": "largest rise", "definition": "Each method's own largest rise from one state to a later one, between the reactants and the products, among the states that it calculated. In r²SCAN+rVV10 it's from the adsorbed complex to the saddle.", "eV": {"r²SCAN+rVV10": 0.58, "CCSD(T) on a cluster": null, "HSE06-D3(BJ)": 0.53, "rev-vdW-DF2": 0.52, "RPBE": 0.89, "ωB97M-V": 0.62}, "agreement": "The slab's 4 methods with dispersion span 0.10 eV, or 17% of r²SCAN+rVV10's value.", "zero_point_term_to_add_eV": {"r²SCAN+rVV10": -0.05}}, {"quantity": "adsorption energy", "definition": "The energy of the adsorbed complex less that of the reactants apart. It's negative where the gas binds, before it reacts. Only places near the reacting sites were searched.", "eV": {"r²SCAN+rVV10": -0.52, "CCSD(T) on a cluster": null, "HSE06-D3(BJ)": -0.56, "rev-vdW-DF2": -0.37, "RPBE": 0.43, "ωB97M-V": -0.48}, "agreement": "The slab's 4 methods with dispersion agree on the sign, and span 0.19 eV, or 37% of r²SCAN+rVV10's value. RPBE, without dispersion, has the opposite sign to r²SCAN+rVV10.", "zero_point_term_to_add_eV": {"r²SCAN+rVV10": 0.03}}, {"quantity": "reaction energy", "definition": "The energy of the products apart less that of the reactants apart. It's negative where the step releases energy. The surface after was relaxed from this path's end, and may not be in its lowest form.", "eV": {"r²SCAN+rVV10": -0.03, "CCSD(T) on a cluster": null, "HSE06-D3(BJ)": -0.18, "rev-vdW-DF2": 0.01, "RPBE": 0.19, "ωB97M-V": -0.1}, "agreement": "The slab's 4 methods with dispersion lie on both sides of zero, and span 0.19 eV.", "zero_point_term_to_add_eV": {"r²SCAN+rVV10": -0.13}}, {"quantity": "reaction energy to the lowest product found", "definition": "The same equation's energy, to the lowest product of a separate search over sites and conformers, which a learned potential proposed and DFT relaxed. No path to that product was calculated. This case's series take this value. Its route or site, before it relaxed: at an OH bonded to one Si, with that group's own hydrogen, from a start that also touches an OH bonded to one Si. In it O98 is bonded to H102 and Si74; O105 is bonded to Si81 and V113; V113 is bonded to O114, O105, Cl117 and Cl115.", "eV": {"r²SCAN+rVV10": -0.22, "HSE06-D3(BJ)": -0.31, "rev-vdW-DF2": -0.17, "RPBE": 0.09, "ωB97M-V": -0.25}, "agreement": "The slab's 4 methods with dispersion agree on the sign, and span 0.14 eV, or 64% of r²SCAN+rVV10's value. RPBE, without dispersion, has the opposite sign to r²SCAN+rVV10."}, {"quantity": "reaction energy before anything leaves", "definition": "The energy of the path's end less that of the reactants apart.", "eV": {"r²SCAN+rVV10": -0.51, "CCSD(T) on a cluster": null, "HSE06-D3(BJ)": -0.66, "rev-vdW-DF2": -0.42, "RPBE": 0.15, "ωB97M-V": -0.52}, "agreement": "The slab's 4 methods with dispersion agree on the sign, and span 0.24 eV, or 47% of r²SCAN+rVV10's value. RPBE, without dispersion, has the opposite sign to r²SCAN+rVV10.", "zero_point_term_to_add_eV": {"r²SCAN+rVV10": -0.06}}, {"quantity": "desorption energy of what leaves", "definition": "The energy of the products apart less that of the path's end. It includes the surface's relaxation afterwards, and no barrier to it was searched for.", "eV": {"r²SCAN+rVV10": 0.49, "CCSD(T) on a cluster": null, "HSE06-D3(BJ)": 0.48, "rev-vdW-DF2": 0.43, "RPBE": 0.04, "ωB97M-V": 0.42}, "agreement": "The slab's 4 methods with dispersion agree on the sign, and span 0.07 eV, or 14% of r²SCAN+rVV10's value. RPBE, without dispersion, has the same sign as r²SCAN+rVV10.", "zero_point_term_to_add_eV": {"r²SCAN+rVV10": -0.07}}], "rate_constants": {"about": "log₁₀ of rates in s⁻¹ over one saddle at one site, by harmonic transition-state theory. Each takes its method's energies, and r²SCAN+rVV10's quantum vibrations of the atoms that the zero-point terms cover, with those under 50 cm⁻¹ raised to that. The spread is that of the methods with dispersion. It isn't the whole error, since tunnelling, other paths, anharmonic motion and the other atoms' entropy are left out. None is given where a barrier is too low for the theory, or from a molecule that the method binds by under 3kT. They haven't been checked against measurements, and aren't rates of growth or etching.", "tables": [{"of": "From the gas over the saddle. It's for a free site and an ideal gas at 1 Torr, and holds while adsorbed molecules mostly desorb again. None is given where they would mostly fill the site.", "rates": [{"celsius": 100, "log10_per_second": {"r²SCAN+rVV10": -0.9, "HSE06-D3(BJ)": 0.2, "rev-vdW-DF2": -2.2, "RPBE": -12.2, "ωB97M-V": -1.9}, "spread_in_decades": 2.4}, {"celsius": 200, "log10_per_second": {"r²SCAN+rVV10": -0.7, "HSE06-D3(BJ)": 0.2, "rev-vdW-DF2": -1.7, "RPBE": -9.6, "ωB97M-V": -1.5}, "spread_in_decades": 1.9}, {"celsius": 300, "log10_per_second": {"r²SCAN+rVV10": -0.6, "HSE06-D3(BJ)": 0.2, "rev-vdW-DF2": -1.4, "RPBE": -7.9, "ωB97M-V": -1.3}, "spread_in_decades": 1.6}, {"celsius": 400, "log10_per_second": {"r²SCAN+rVV10": -0.4, "HSE06-D3(BJ)": 0.2, "rev-vdW-DF2": -1.2, "RPBE": -6.7, "ωB97M-V": -1.0}, "spread_in_decades": 1.4}]}, {"of": "From the adsorbed complex over the saddle. The molecule can desorb instead, so this doesn't rank gases by how readily they react.", "rates": [{"celsius": 100, "log10_per_second": {"r²SCAN+rVV10": 5.2, "HSE06-D3(BJ)": 5.8, "rev-vdW-DF2": 5.9, "RPBE": null, "ωB97M-V": 4.6}, "spread_in_decades": 1.3}, {"celsius": 200, "log10_per_second": {"r²SCAN+rVV10": 6.6, "HSE06-D3(BJ)": 7.1, "rev-vdW-DF2": 7.2, "RPBE": null, "ωB97M-V": 6.2}, "spread_in_decades": 1.0}, {"celsius": 300, "log10_per_second": {"r²SCAN+rVV10": 7.6, "HSE06-D3(BJ)": 8.0, "rev-vdW-DF2": 8.1, "RPBE": null, "ωB97M-V": 7.2}, "spread_in_decades": 0.9}, {"celsius": 400, "log10_per_second": {"r²SCAN+rVV10": 8.2, "HSE06-D3(BJ)": 8.6, "rev-vdW-DF2": 8.7, "RPBE": null, "ωB97M-V": 7.9}, "spread_in_decades": 0.8}]}, {"of": "Backwards from the path's end over the saddle. The molecule can desorb instead, so this doesn't rank gases by how readily they react.", "rates": [{"celsius": 100, "log10_per_second": {"r²SCAN+rVV10": 3.7, "HSE06-D3(BJ)": 2.9, "rev-vdW-DF2": 3.6, "RPBE": null, "ωB97M-V": 2.6}, "spread_in_decades": 1.1}, {"celsius": 200, "log10_per_second": {"r²SCAN+rVV10": 5.4, "HSE06-D3(BJ)": 4.7, "rev-vdW-DF2": 5.3, "RPBE": null, "ωB97M-V": 4.5}, "spread_in_decades": 0.9}, {"celsius": 300, "log10_per_second": {"r²SCAN+rVV10": 6.5, "HSE06-D3(BJ)": 5.9, "rev-vdW-DF2": 6.4, "RPBE": null, "ωB97M-V": 5.8}, "spread_in_decades": 0.7}, {"celsius": 400, "log10_per_second": {"r²SCAN+rVV10": 7.2, "HSE06-D3(BJ)": 6.8, "rev-vdW-DF2": 7.2, "RPBE": null, "ωB97M-V": 6.6}, "spread_in_decades": 0.6}]}]}, "notes": ["CCSD(T) on a cluster gave no energy for the arriving gas, the saddle, the path's end, the adsorbed complex and the surface after the step. Its T₁ diagnostic of 0.033 is too large for one reference to be trusted."], "states": {"about": "All of these are r²SCAN+rVV10's, unless a key names another method. An atom's number is its place in the cell, and a bonded neighbour is any atom within about 1.3 times the sum of the covalent radii, which at a saddle can be a mere contact. Energies count from the surface before the step, with any arriving gas far away. An imaginary wavenumber is from DFT's curvature along a direction that the optimiser's model gave, so its size is a lower limit. Stiff vibrations are the harmonic ones above 1300 cm⁻¹, of the atoms around the reacting bonds alone. A slab's gap and edges are those of the whole thin slab at its k-points, surface states and underside included, so they aren't the material's own. Where a molecule has no bound empty level, its LUMO is a state of its box. The dipole is the whole cell's, and is positive where its positive end is on top.", "in_order": [{"state": "the surface before the step", "is": "a minimum", "lengths_Å": {"O98–H102": 0.97}, "stiff_vibrations_per_cm": [3730, 3804], "bonded_neighbours_Å": {"O98": "H102 0.97, Si74 1.63", "H102": "O98 0.97", "O106": "H110 0.96, Si82 1.63"}, "bader_charges_e": {"O98": -1.46, "H102": 0.62, "O106": -1.45}, "gap_eV": {"r²SCAN+rVV10": 6.72, "HSE06-D3(BJ)": 7.77}, "band_edges_from_the_vacuum_eV": {"r²SCAN+rVV10": {"highest_filled": -8.31, "lowest_empty": -1.59}, "HSE06-D3(BJ)": {"highest_filled": -9.17, "lowest_empty": -1.4}}, "dipole_e_Å": -0.08}, {"state": "the arriving gas", "is": "a molecule of VOCl₃", "lengths_Å": {"V113–Cl116": 2.14}, "bonded_neighbours_Å": {"V113": "O114 1.56, Cl117 2.14, Cl115 2.14, Cl116 2.14", "Cl116": "V113 2.14"}, "bader_charges_e": {"V113": 2.02, "Cl116": -0.46}, "homo_lumo_gap_eV": {"r²SCAN+rVV10": 3.47, "HSE06-D3(BJ)": 4.54}}, {"state": "the adsorbed complex", "is": "a minimum off the path, the lowest that was found with the gas whole, which may lie at another site", "energy_eV": -0.52, "lengths_Å": {"V113–Cl116": 2.16, "V113–O98": 2.25, "V113–H102": 2.74}, "stiff_vibrations_per_cm": [3552, 3804], "bonded_neighbours_Å": {"O98": "H102 0.98, Si74 1.66, V113 2.25", "H102": "O98 0.98", "V113": "O114 1.57, O98 2.25, Cl116 2.16, Cl117 2.18, Cl115 2.22", "Cl116": "V113 2.16"}, "bader_charges_e": {"O98": -1.45, "H102": 0.64, "V113": 2.08, "Cl116": -0.44, "sum over the atoms from the gas": -0.05}, "gap_eV": {"r²SCAN+rVV10": 2.44, "HSE06-D3(BJ)": 3.49}, "dipole_e_Å": -0.26}, {"state": "the path's start", "is": "a minimum", "energy_eV": -0.43, "lengths_Å": {"H102–Cl116": 2.47, "V113–O98": 2.2, "O98–H102": 0.97, "V113–O106": 4.8, "V113–Cl116": 2.25}}, {"state": "the saddle", "is": "a saddle", "energy_eV": 0.05, "lengths_Å": {"H102–Cl116": 1.8, "V113–O98": 1.92, "O98–H102": 1.04, "V113–O106": 4.45, "V113–Cl116": 2.85}, "angles_deg": {"O98–H102–Cl116": 143, "V113–Cl116–H102": 54, "H102–O98–V113": 98, "Cl116–V113–O98": 66}, "imaginary_wavenumber_per_cm": 65, "stiff_vibrations_per_cm": [2382, 3531], "bonded_neighbours_Å": {"O98": "H102 1.04, Si74 1.69, V113 1.92", "H102": "O98 1.04", "O106": "H110 0.97, Si82 1.62", "V113": "O114 1.56, O98 1.92, Cl117 2.13, Cl115 2.13, Cl116 2.85", "Cl116": "V113 2.85"}, "bader_charges_e": {"O98": -1.4, "H102": 0.62, "O106": -1.48, "V113": 2.09, "Cl116": -0.69}, "gap_eV": {"r²SCAN+rVV10": 2.38, "HSE06-D3(BJ)": 3.46}, "dipole_e_Å": -0.25}, {"state": "the path's end", "is": "a minimum", "energy_eV": -0.51, "lengths_Å": {"H102–Cl116": 1.32, "V113–O98": 1.75, "O98–H102": 3.26, "V113–O106": 4.69, "V113–Cl116": 3.71}, "stiff_vibrations_per_cm": [2398, 3643], "bonded_neighbours_Å": {"O98": "Si74 1.65, V113 1.75", "H102": "Cl116 1.32", "O106": "H110 0.97, Si82 1.62", "V113": "O114 1.56, O98 1.75, Cl117 2.14, Cl115 2.17", "Cl116": "H102 1.32"}, "bader_charges_e": {"O98": -1.31, "H102": 0.41, "O106": -1.47, "V113": 2.11, "Cl116": -0.43}, "gap_eV": {"r²SCAN+rVV10": 3.37, "HSE06-D3(BJ)": 4.54}, "dipole_e_Å": -0.24}, {"state": "the surface after the step", "is": "a minimum", "lengths_Å": {"V113–O98": 1.74, "V113–O106": 4.37}, "stiff_vibrations_per_cm": [3860], "bonded_neighbours_Å": {"O98": "Si74 1.65, V113 1.74", "O106": "H110 0.96, Si82 1.63", "V113": "O114 1.56, O98 1.74, Cl115 2.15, Cl117 2.15"}, "bader_charges_e": {"O98": -1.31, "O106": -1.44, "V113": 2.11}, "gap_eV": {"r²SCAN+rVV10": 3.27, "HSE06-D3(BJ)": 4.61}, "band_edges_from_the_vacuum_eV": {"r²SCAN+rVV10": {"highest_filled": -8.16, "lowest_empty": -4.9}, "HSE06-D3(BJ)": {"highest_filled": -9.07, "lowest_empty": -4.47}}, "dipole_e_Å": -0.1}, {"state": "the leaving gas", "is": "a molecule of HCl", "lengths_Å": {"H102–Cl116": 1.28}, "stiff_vibrations_per_cm": [2968], "bonded_neighbours_Å": {"H102": "Cl116 1.28", "Cl116": "H102 1.28"}, "bader_charges_e": {"H102": 0.29, "Cl116": -0.29}, "homo_lumo_gap_eV": {"r²SCAN+rVV10": 7.77, "HSE06-D3(BJ)": 8.29}}]}, "structures": {"about": "Positions in Å of the reacting groups and the atoms that hold them, with the vacuum along +z. The slab is periodic in its plane, so two bonded atoms may be printed a cell apart. The minima and saddles are r²SCAN+rVV10's.", "the path's start": "Si74 1.21 10.58 12.33; Si82 1.36 15.44 12.74; O98 1.36 11.20 13.87; H102 1.49 12.16 13.98; O106 1.15 14.61 14.14; H110 1.61 14.90 14.93; V113 1.72 10.13 15.77; O114 2.91 9.33 15.16; Cl115 1.72 9.51 17.83; Cl116 2.42 12.22 16.26; Cl117 -0.14 9.17 15.20", "the saddle": "Si74 1.21 10.52 12.28; Si82 1.33 15.47 12.81; O98 1.28 11.11 13.87; H102 1.94 11.82 14.25; O106 0.89 14.86 14.24; H110 1.48 14.30 14.77; V113 0.45 10.63 15.54; O114 -0.41 9.49 14.92; Cl115 1.54 9.63 17.08; Cl116 2.46 12.64 15.76; Cl117 -0.97 12.03 16.26", "the path's end": "Si74 1.22 10.52 12.32; Si82 1.35 15.45 12.80; O98 1.29 11.09 13.86; H102 3.84 12.52 15.29; O106 0.96 14.82 14.24; H110 1.62 14.32 14.74; V113 0.90 10.27 15.35; O114 0.00 9.05 14.96; Cl115 2.71 9.45 16.21; Cl116 3.05 13.20 16.11; Cl117 -0.23 11.52 16.68"}, "run_times": ["search for the step's paths with the learned potential PET-MAD and D3(BJ) (117 atoms): 2,454 s on 16 vCPUs (AMD EPYC).", "first guesses at the step's saddles with the learned potential PET-MAD and D3(BJ) (117 atoms): 385 s on 16 vCPUs (AMD EPYC).", "searches for saddles and their ends with a learned potential, and not DFT, 3 runs (117 atoms): 36 to 197 s each on one shared H100.", "turning groups about their bonds, with no energies: 3 s on 4 vCPUs (AMD EPYC).", "relaxations with a learned potential, and not DFT, 2 runs (115 to 117 atoms): 35 to 46 s each on one shared H100.", "checks of the proposed structures with the learned potential PET-MAD and D3(BJ), 2 runs (117 atoms): 27 to 1,631 s each on 8 vCPUs (AMD EPYC, Intel Xeon).", "r²SCAN+rVV10 relaxation in our DFT code, with the learned potential PET-MAD choosing the steps, 11 runs (112 to 117 atoms): 32 to 99 s each on 16 vCPUs (AMD EPYC, Intel Xeon).", "r²SCAN+rVV10 single point in our DFT code, with a search for lower electronic states, 14 runs (112 to 117 atoms): 43 to 249 s each on 16 vCPUs (AMD EPYC, Intel Xeon, Intel Xeon 6975P-C).", "r²SCAN+rVV10 relaxation of a molecule in our DFT code, with the learned potential PET-MAD choosing the steps, 2 runs (2 to 5 atoms): 13 to 21 s each on 8 vCPUs (AMD EPYC).", "r²SCAN+rVV10 single point of a molecule in our DFT code, with a search for lower electronic states, 2 runs (2 to 5 atoms): 13 to 38 s each on 8 vCPUs (AMD EPYC).", "r²SCAN+rVV10 search for saddles and their ends in our DFT code, with the learned potential PET-MAD choosing the steps (117 atoms): 1,062 s on 16 vCPUs (AMD EPYC).", "search for the lowest product with the learned potential PET-MAD and D3(BJ) (117 atoms): 307 s on 16 vCPUs (AMD EPYC).", "rev-vdW-DF2 single point in our DFT code, with a search for lower electronic states, 2 runs (112 to 115 atoms): 30 to 50 s each on 16 vCPUs (AMD EPYC).", "RPBE single point in our DFT code, with a search for lower electronic states, 2 runs (112 to 115 atoms): 18 to 58 s each on 16 vCPUs (AMD EPYC, Intel Xeon).", "HSE06-D3(BJ) single point in our DFT code, with a search for lower electronic states (115 atoms): 293 s on 16 vCPUs (Intel Xeon).", "ωB97M-V single point in our DFT code, with a search for lower electronic states (115 atoms): 899 s on 16 vCPUs (Intel Xeon).", "rev-vdW-DF2 single point of a molecule in our DFT code, with a search for lower electronic states, 2 runs (2 to 5 atoms): 19 s each on 8 vCPUs (AMD EPYC).", "RPBE single point of a molecule in our DFT code, with a search for lower electronic states, 2 runs (2 to 5 atoms): 12 to 13 s each on 8 vCPUs (AMD EPYC, Intel Xeon).", "HSE06-D3(BJ) single point of a molecule in our DFT code, with a search for lower electronic states, 2 runs (2 to 5 atoms): 18 to 84 s each on 8 vCPUs (AMD EPYC, Intel Xeon).", "ωB97M-V single point of a molecule in our DFT code, with a search for lower electronic states, 2 runs (2 to 5 atoms): 73 to 109 s each on 8 vCPUs (AMD EPYC, Intel Xeon).", "HSE06-D3(BJ) single point in our DFT code, with a search for lower electronic states (112 atoms): 16 s on one H200.", "ωB97M-V single point in our DFT code, with a search for lower electronic states (112 atoms): 26 s on one H200.", "rev-vdW-DF2 single points on 4 structures in our DFT code, with a search for lower electronic states (117 atoms): 367 s on 16 vCPUs (Intel Xeon).", "RPBE single points on 4 structures in our DFT code, with a search for lower electronic states (117 atoms): 77 s on 16 vCPUs (AMD EPYC).", "HSE06-D3(BJ) single points on 4 structures in our DFT code, with a search for lower electronic states (117 atoms): 2,144 s on 16 vCPUs (Intel Xeon).", "ωB97M-V single points on 4 structures in our DFT code, with a search for lower electronic states (117 atoms): 4,081 s on 16 vCPUs (AMD EPYC).", "r²SCAN+rVV10 force constants by finite differences in our DFT code, 5 runs (112 to 117 atoms): 271 to 1,063 s each on 16 vCPUs (AMD EPYC, Intel Xeon).", "r²SCAN+rVV10 force constants by finite differences in our DFT code, 2 runs (2 to 5 atoms): 32 to 197 s each on 8 vCPUs (AMD EPYC, Intel Xeon).", "single points of a molecule or a capped cluster in HSE06-D3(BJ), ωB97M-V, r²SCAN+rVV10, in a triple-zeta basis, in our DFT code, 7 runs (2 to 17 atoms): 5 to 31 s each on 8 vCPUs (AMD EPYC, Intel Xeon).", "CCSD(T) of a molecule or a capped cluster in a triple-zeta basis, with MP2 in a quadruple-zeta one, in our DFT code, 2 runs (2 to 12 atoms): 4 to 39 s each on 8 vCPUs (AMD EPYC).", "CCSD(T) of a molecule or a capped cluster in a triple-zeta basis, with MP2 in a quadruple-zeta one, in our DFT code, 2 runs (5 to 15 atoms): 48 to 136 s each on 16 vCPUs (AMD EPYC).", "CCSD(T) of a molecule or a capped cluster in a triple-zeta basis, with MP2 in a quadruple-zeta one, in our DFT code, 3 runs (17 atoms): 93 to 164 s each on 32 vCPUs (AMD EPYC 9755, Intel Xeon)."]}